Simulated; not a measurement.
{"formula": "W3MoTe2Se6", "space_group": "P-6m2", "property": "lattice thermal conductivity", "of": {"temperature_K": 300}, "method": {"name": "the phonons' Boltzmann equation with three-phonon, four-phonon and isotope scattering, and wave-like tunnelling between branches, on forces from r²SCAN+rVV10", "program": "The DFT code, phono3py 4.13 and FourPhonon 1.3, with our own scripts for the force constants", "known_error": "In our test of r²SCAN+rVV10 near 300 K on 14 crystals of layers or chains, and none of molecules, it was typically a factor of 1.4 from the measured value, and mostly too high."}, "notes": ["W and Mo are ordered here on sites with like surroundings, over which a real sample may mix them at random. The conductivity is the ordered model's. Scattering by disorder is left out, so the disordered alloy's may be several times lower, above all where it mixes unlike masses.", "The conductivity is a mean over directions, for the perfect lattice as it is at 0 K, whether or not that survives to this temperature.", "The force constants were fitted to the forces in 90 randomly displaced supercells, with Born charges found by perturbation theory with r²SCAN.", "Across weak bonds the value is the least sure: in three layered crystals, other random supercells moved it by 11 to 24%, and the ratio of the best direction to the worst by up to 37%.", "The strongest bonds set the cubic forces' share, which says little of a loosely held atom.", "The carriers' medians are weighted by the heat that each mode carries, and that of the free path needn't be the product of the other two. These medians follow whichever modes still carry the heat, so more scattering can raise them.", "The carriers' speed along a direction is only its part that way, and the figures that name no direction are of the mean.", "Branches are counted from the lowest at each wavevector.", "The phonons' mesh has 675 wavevectors, and a listed mode's share of the heat is that of all its equivalent wavevectors together. The modes nearest Γ also stand for the longer waves that the mesh misses, so their shares, and those of the lowest frequencies, depend on the mesh.", "The grains' walls are taken to scatter every phonon. The values by axis within one grain include tunnelling.", "An element's sites are numbered in the order in which the structure lists them.", "Wavevectors q are in the reciprocal axes of the conventional cell.", "The values leave out spin–orbit coupling.", "The remaining notes are on the crystal's structure and ground state.", "The ground state's two gaps alone don't show whether spin–orbit coupling has inverted the bands.", "Without spin–orbit coupling, a narrow gap in r²SCAN+rVV10 of a compound of Sb, Te, Hg or Tl can be too wide as well as too narrow.", "With spin–orbit coupling a gap in r²SCAN+rVV10 is usually too narrow, unless the bands are inverted, so it needn't be nearer the real one than the gap without."], "caution": "Some of these results are doubtful; see the notes after them.", "structure": {"cell": {"a": 3.357, "c": 26.837}, "sites": [["W", "1a", 0, 0, 0], ["W", "2h", "1/3", "2/3", 0.2573], ["Mo", "1b", 0, 0, 0.5], ["Te", "2h", "1/3", "2/3", 0.0698], ["Se", "2g", 0, 0, 0.196], ["Se", "2g", 0, 0, 0.3186], ["Se", "2h", "1/3", "2/3", 0.4389]], "relaxed_in": "r²SCAN+rVV10", "starting_structure": "a calculated one from the Alexandria database"}, "values": {"conductivity_W_per_m_K": 29, "conductivity_by_axis_W_per_m_K": {"a": 44, "b": 44, "c": 0.83}, "isotopically_pure_conductivity_W_per_m_K": 31, "conductivity_in_100_nm_grains_W_per_m_K": 13, "conductivity_by_axis_within_one_100_nm_grain_W_per_m_K": {"a": 19, "b": 19, "c": 0.29}, "frequency_below_which_heat_is_carried_in_100_nm_grains_cm-1": {"50%": 78, "90%": 121}, "percent_of_heat_by_the_lowest_three_branches_in_100_nm_grains": 24, "lattice_thermal_diffusivity_mm2_per_s": 17, "isochoric_heat_capacity_MJ_per_m3_K": 1.77, "heat_carriers": {"median_free_path_nm": 130, "median_speed_km_per_s": 2.5, "median_lifetime_ps": 46, "percent_of_heat_capacity_that_carries_half_the_heat": 3.6}, "heat_carriers_along_the_best_direction": {"median_speed_km_per_s": 2.2, "median_lifetime_ps": 45, "percent_of_heat_capacity_that_carries_half_the_heat": 2.3}, "heat_carriers_along_the_worst_direction": {"median_speed_km_per_s": 1.3, "median_lifetime_ps": 160, "percent_of_heat_capacity_that_carries_half_the_heat": 0.04}, "frequency_below_which_heat_is_carried_cm-1": {"50%": 64, "90%": 107}, "percent_of_heat_by_frequency_cm-1": {"0 to 40": 26, "40 to 60": 20, "60 to 80": 21, "80 to 100": 18, "100 to 120": 10, "over 120": 5}, "percent_of_heat_by_branch": {"1": 8, "2": 8, "3": 8, "4": 8, "5": 6, "6": 7, "7 to 36": 55}, "modes_that_carry_the_most_heat": [{"branch": 8, "at": "q = (1/15, 0, 1/3)", "equivalent_wavevectors": 12, "frequency_cm-1": 35, "speed_km_per_s": 4.0, "lifetime_ps": 140, "percent_of_heat": 4.3}, {"branch": 8, "at": "q = (1/15, 0, 0)", "equivalent_wavevectors": 6, "frequency_cm-1": 35, "speed_km_per_s": 4.2, "lifetime_ps": 150, "percent_of_heat": 3.0}, {"branch": 10, "at": "q = (1/15, 0, 1/3)", "equivalent_wavevectors": 12, "frequency_cm-1": 37, "speed_km_per_s": 4.0, "lifetime_ps": 99, "percent_of_heat": 2.0}, {"branch": 12, "at": "q = (1/15, 0, 1/3)", "equivalent_wavevectors": 12, "frequency_cm-1": 43, "speed_km_per_s": 4.1, "lifetime_ps": 80, "percent_of_heat": 1.8}, {"branch": 3, "at": "q = (1/15, 0, 1/3)", "equivalent_wavevectors": 12, "frequency_cm-1": 23, "speed_km_per_s": 2.7, "lifetime_ps": 120, "percent_of_heat": 1.5}, {"branch": 10, "at": "q = (2/15, 1/15, 1/3)", "equivalent_wavevectors": 24, "frequency_cm-1": 83, "speed_km_per_s": 3.1, "lifetime_ps": 55, "percent_of_heat": 1.4}, {"branch": 10, "at": "q = (2/15, 0, 1/3)", "equivalent_wavevectors": 12, "frequency_cm-1": 67, "speed_km_per_s": 3.7, "lifetime_ps": 83, "percent_of_heat": 1.4}, {"branch": 11, "at": "q = (2/15, 1/15, 1/3)", "equivalent_wavevectors": 24, "frequency_cm-1": 83, "speed_km_per_s": 3.1, "lifetime_ps": 54, "percent_of_heat": 1.4}], "heat_capacity_weighted_anharmonic_linewidth_percent_of_frequency": 0.27, "cubic_forces_at_classical_thermal_displacements_percent_of_harmonic": 13, "four_phonon_percent_of_heat_carrying_phonons_scattering": 2, "tunnelling_percent_of_conductivity": 0}, "ground_state": {"method": "r²SCAN+rVV10", "program": "dft", "energy_above_hull_meV_per_atom": 45, "magnetic_order": "none"}, "notes_on_the_results": {"notes": ["The conductivity would be 3% higher without four-phonon scattering, and 16% lower in the relaxation-time approximation.", "Our own correction for the longest sound waves, which phono3py's mesh samples poorly, gives 5% of the conductivity.", "By the fitted force constants, the lowest optical mode at Γ is 16 cm⁻¹, moving the atoms mostly perpendicular to c, with 54% of its kinetic energy on W (54% on W2) and 46% on Se (23% on Se2 and 23% on Se1); and the lowest mode of the waves that double the cell, at A, is 8 cm⁻¹, moving the atoms mostly perpendicular to c, with 47% of its kinetic energy on W (24% on W2 and 23% on W1), 32% on Te and 21% on Se (10% on Se1 and 10% on Se2). Under 40 cm⁻¹ the fit can be off by tens of cm⁻¹, and can hide a weak instability. A mode can be low because its atoms are heavy, so these shares needn't show which atom is held most loosely.", "In its harmonic spectrum, by frozen waves, a mode at Γ or on the zone's boundary is too soft, beside the calculation's noise, to be sure of its frequency or that it's real.", "The remaining notes are on the crystal's structure and ground state.", "Another structure of this formula, one from the Materials Project in space group P-6m2 too but with its atoms arranged differently, lies 20 meV per atom below the crystal."]}, "run_times": {"this_property": ["Drawing of randomly displaced supercells: 3 s on 4 vCPUs (AMD EPYC).", "r²SCAN+rVV10 single point, 94 runs: from 7 s (36 atoms, 9 k-points) to 57 s (60 atoms, 6 k-points) on 16 vCPUs, summing to 31 min.", "r²SCAN DFPT permittivity and Born charges with their ground state (12 atoms, 242 k-points, further k-points of its own for the field's response): 2.5 min on 16 vCPUs (Intel Xeon).", "phono3py and FourPhonon, phonon Boltzmann transport with three-phonon scattering and randomly sampled four-phonon processes, after a fit of force constants to given forces (12 atoms, 675 three-phonon q-points): 4.0 min on 16 vCPUs (AMD EPYC).", "Together these used 10 vCPU-hours."]}}